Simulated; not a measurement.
{"formula": "BaPdSi2", "space_group": "Cmcm", "property": "electric field gradients and quadrupole couplings", "method": {"name": "r²SCAN", "program": "our DFT code", "known_error": "In our tests on 74 crystals, 83 quadrupole couplings of various elements lay typically 10% from the measured ones, and within 25% four times in five, though small ones can be far off."}, "notes": ["The gradients are for atoms at rest. Vzz is the tensor's principal value of largest size. A coupling is the size of eQVzz/h, for the isotope's tabulated quadrupole moment Q (Stone, IAEA, INDC(NDS)-0833, 2021). A site's number counts its element's sites in the structure's order.", "The gradient at Pd is what is left of large parts that cancel. In our repeats of gradients over 0.3 × 10²¹ V/m² that passed our other checks, our DFT code's and VASP's sizes differed by over a quarter at 3 of 36 sites of Pd and 12 of 55 of Pt."], "caution": "Some of these results are doubtful; see the notes after them.", "structure": {"cell": {"a": 4.682, "b": 18.111, "c": 4.172}, "sites": [["Ba", "4c", 0, 0.1068, 0.25], ["Pd", "4c", 0, 0.3181, 0.25], ["Si", "4c", 0, 0.4629, 0.25], ["Si", "4c", 0, 0.7505, 0.25]], "relaxed_in": "r²SCAN", "starting_structure": "a guess, made by putting other elements into a known structure and scaling its cell"}, "values": {"sites": {"Ba": {"Vzz_1e21_V_per_m2": 3.12, "asymmetry": 0.04, "Vzz_axis": "along b", "isotope": "137Ba", "quadrupole_coupling_size_MHz": 17.8, "highest_NQR_line_MHz": 8.9}, "Pd": {"Vzz_1e21_V_per_m2": -3.88, "asymmetry": 0.75, "isotope": "105Pd", "quadrupole_coupling_size_MHz": 61.8, "highest_NQR_line_MHz": 17.1}, "Si1": {"Vzz_1e21_V_per_m2": 1.8, "asymmetry": 0.63}, "Si2": {"Vzz_1e21_V_per_m2": -4.29, "asymmetry": 0.87}}}, "ground_state": {"method": "r²SCAN", "program": "our DFT code", "energy_above_hull_meV_per_atom": 106, "magnetic_order": "none"}, "notes_on_the_results": {"notes": ["At Pd, Si1 and Si2, a coarser mesh of k-points may change the gradient by up to a quarter, or by 0.04 × 10²¹ V/m² where it is small.", "Where the asymmetry is near 1, Vzz's sign and axis say little.", "The remaining notes are on the crystal's structure and ground state.", "Another structure of this formula, one from OQMD in space group Pmmn, lies 86 meV per atom below the crystal."]}, "run_times": {"this_property": ["Our DFT code, r²SCAN single point with electric field gradients, 2 runs (8 atoms): 19 s (1,188 k-points) and 27 s (2,160 k-points) on 16 vCPUs (Intel Xeon)."]}}